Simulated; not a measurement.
{"formula": "Ca3WO6", "space_group": "R-3", "property": "dielectric response", "method": {"name": "r²SCAN perturbation theory, at 0 K", "program": "dft", "known_error": "In our tests against measurements, in r²SCAN, electronic permittivities under 5, in transition metals' compounds, were typically 10% off (4 crystals), and static ones under 20 were 4% off (85, mostly measured at room temperature)."}, "notes": ["The indices and the reflectance, at normal incidence, hold well below the gap and above the vibrations, and the polarisability is by Clausius and Mossotti's relation. A single permittivity is a mean over directions, and the single index and the reflectance follow from the mean electronic permittivity. The principal indices are listed lowest first, and the birefringence is their spread.", "Tensors have x along a and y in the plane of a and b, and a Born tensor is that of the atom at its site's listed position, with a row for each direction of the field. An element's sites are numbered in the structure's order.", "The listed frequencies are harmonic, at Γ and transverse, with each degenerate set given once. Stability away from Γ wasn't calculated.", "The values leave out spin–orbit coupling.", "The remaining notes are on the crystal's structure and ground state.", "In a wide-gap oxide of Ti, V, Nb, Ta, Mo or W, the gap in r²SCAN is typically 0 to 15% below the measured edge of absorption, by our tests."], "structure": {"cell": {"a": 9.358, "c": 10.968}, "sites": [["Ca", "18f", 0.0415, 0.2697, 0.2057], ["W", "3a", 0, 0, 0], ["W", "3b", 0, 0, 0.5], ["O", "18f", 0.0261, 0.1773, 0.896], ["O", "18f", 0.0275, 0.1852, 0.4039]], "relaxed_in": "r²SCAN", "starting_structure": "a calculated one from the Alexandria database"}, "values": {"static_permittivity": 13.6, "electronic_permittivity": 3.72, "ionic_permittivity": 9.86, "refractive_index": 1.93, "principal_refractive_indices": [1.904, 1.942, 1.942], "birefringence": 0.038, "reflectance_below_the_gap": 0.101, "electronic_polarisability_Å3_per_formula_unit": 15.7, "static_permittivity_tensor": [[14.2, 0, 0], [0, 14.2, 0], [0, 0, 12.3]], "electronic_permittivity_tensor": [[3.77, 0, 0], [0, 3.77, 0], [0, 0, 3.62]], "born_charges_e": [{"site": "Ca", "mean": 2.46, "tensor": [[2.27, -0.09, -0.12], [-0.03, 2.72, -0.1], [-0.37, 0.1, 2.37]]}, {"site": "W1", "mean": 6.93, "tensor": [[6.64, -0.01, 0], [0.01, 6.64, 0], [0, 0, 7.51]]}, {"site": "W2", "mean": 7.01, "tensor": [[7.57, 0.18, 0], [-0.18, 7.57, 0], [0, 0, 5.89]]}, {"site": "O1", "mean": -2.39, "tensor": [[-1.93, 0.51, -0.51], [0.5, -2.95, 1.08], [-0.45, 1.07, -2.29]]}, {"site": "O2", "mean": -2.39, "tensor": [[-1.75, 0.51, -0.39], [0.52, -3.11, 1.01], [-0.31, 1.01, -2.32]]}], "infrared_active_frequencies_cm-1": [103, 103, 149, 194, 214, 227, 255, 256, 302, 310, 322, 325, 356, 357, 420, 432, 514, 553, 580, 583], "permittivity_that_each_adds": [0.03, 0.0, 0.35, 0.09, 0.03, 1.92, 0.48, 1.11, 0.39, 0.08, 0.01, 0.46, 2.88, 0.55, 0.06, 0.03, 0.25, 0.78, 0.28, 0.08], "other_optical_frequencies_cm-1": [190, 196, 208, 229, 239, 244, 266, 298, 301, 311, 432, 440, 440, 471, 597, 654, 796, 810], "highest_polar_longitudinal_frequency_cm-1": 731}, "measured": ["Measured on Ca3WO6 (P21/c): highest zone-centre phonon 811 cm⁻¹ (powder, Raman).", "Measured on Ca3WO6 (P21/c): highest zone-centre phonon 810 cm⁻¹ (polycrystal, Raman).", "Measured on Ca3WO6 (P21/c): static permittivity 15.3 (polycrystal, microwave dielectric measurement)."], "ground_state": {"method": "r²SCAN", "program": "dft", "energy_above_hull_meV_per_atom": 0, "magnetic_order": "none"}, "notes_on_the_results": {"notes": ["Of the 9.86 that the ions add to the mean permittivity, 2.88 comes from the vibration at 356 cm⁻¹ (kinetic energy 64% O, 18% Ca and 17% W), 1.92 from that at 227 cm⁻¹ (59% Ca and 31% O) and 1.11 from that at 256 cm⁻¹ (61% Ca and 38% O). The lowest vibration that adds 0.1 or more is at 149 cm⁻¹ (60% Ca, 23% O and 17% W), and adds 0.35. The polar vibrations' mean frequency, weighted by what each adds and taken over inverse squares, is 284 cm⁻¹.", "The lowest optical vibration's kinetic energy is 61% W, 25% Ca and 14% O, and the highest one's 99% O.", "The structure's symmetry forbids piezoelectricity."]}, "run_times": {"this_property": ["r²SCAN DFPT Γ-point phonons, permittivity and Born charges with their ground state (20 atoms, 54 k-points, further k-points of its own for the field's response): 42 s on 16 vCPUs (AMD EPYC)."]}}